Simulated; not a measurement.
{"formula": "CaPt4Sn2", "space_group": "P4_2/mnm", "property": "relaxed structure and formation energy", "method": {"name": "r²SCAN", "program": "our DFT code", "known_error": "On alloys and other crystals with few anions or none in our tests, it missed measured formation enthalpies by 0.05 eV per atom and volumes by 1.5% on average. Its competing phases and elements may have used any of our builds. Put on one zero, their energies agreed within 0.13 meV per atom in nine of ten, but about one magnetic run in fifty ended in another state."}, "notes": ["A learned potential took the relaxation's first steps, and DFT finished it. No distortion of lower symmetry was looked for, except any that an order of spins or orbitals brings, so the crystal may be unstable against one.", "The values with spin–orbit coupling rest on a further run, with no atom moved. All the others leave it out. In our tests on six compounds, our DFT code and VASP differed by 0.01 eV per atom on average in the coupling's effect on the formation energy.", "The hull is built from a list of measured and predicted phases of these elements, in the same method. Most of those were relaxed by a learned potential and then loosely by DFT, which in a few left the potential's cell as it was.", "In our tests the cohesive energies of 22 transition metals missed by 0.4 eV per atom on average, and a compound carries its elements' errors in proportion.", "The states at the Fermi level are averaged over about 0.1 eV.", "The formation energy is relative to fcc Ca, fcc Pt and grey Sn.", "r²SCAN puts grey tin, the reference for Sn, about 0.1 eV per atom too far below white tin, the metal (against the real difference in Mehl et al., arXiv:2010.07168). So a metal's formation energy can be about 0.1 eV too high for each Sn atom, as our fit to measured intermetallics also finds, with a wide scatter. That changes its energy above the hull only where elemental Sn is a competing phase."], "structure": {"cell": {"a": 8.023, "c": 4.23}, "sites": [["Ca", "2a", 0, 0, 0], ["Pt", "8i", 0.1597, 0.5849, 0], ["Sn", "4f", 0.2779, 0.2779, 0]], "relaxed_in": "r²SCAN", "before_relaxation": {"source": "a guess, made by putting other elements into a known structure and scaling its cell", "space_group": "P4_2/mnm", "cell": {"a": 8.202, "c": 4.125}, "sites": [["Ca", "2a", 0, 0, 0], ["Pt", "8i", 0.1725, 0.5773, 0], ["Sn", "4f", 0.2736, 0.2736, 0]]}}, "values": {"formation_energy_eV_per_atom": -0.621, "energy_above_hull_meV_per_atom": 165, "cohesive_energy_eV_per_atom": 5.1, "band_gap_eV": 0.0, "states_at_fermi_level_per_eV_per_atom": 0.4, "unenhanced_sommerfeld_coefficient_mJ_per_K2_per_mol_of_atoms": 0.95, "density_g_per_cm3": 12.9, "volume_Å3_per_atom": 19.45, "magnetic_order": "none", "formation_energy_with_spin_orbit_eV_per_atom": -0.586, "band_gap_with_spin_orbit_eV": 0.0, "states_at_fermi_level_with_spin_orbit_per_eV_per_atom": 0.36, "dimensions_of_bonding": 3, "is_polar": false, "nearest_neighbours_Å": {"Pt–Sn": 2.64, "Ca–Sn": 3.15}, "neighbours": {"Ca": "6 Sn (2 at 3.15 and 4 at 3.29 Å) and 12 Pt (8 at 3.52 and 4 at 3.57 Å)", "Pt": "3 Sn (1 at 2.64 and 2 at 2.67 Å), 6 Pt (2 at 2.90 and 4 at 2.95 Å) and 3 Ca (2 at 3.52 and 1 at 3.57 Å)", "Sn": "6 Pt (2 at 2.64 and 4 at 2.67 Å) and 3 Ca (1 at 3.15 and 2 at 3.29 Å)"}, "lowest_mixture_of_other_formulas": [{"formula": "PtSn", "space_group": "P6_3/mmc", "share_of_atoms": 0.571, "formation_energy_eV_per_atom": -0.607, "structure_is_from": "the Materials Project"}, {"formula": "CaPt2", "space_group": "Fd-3m", "share_of_atoms": 0.429, "formation_energy_eV_per_atom": -1.024, "structure_is_from": "the Materials Project"}], "energy_above_that_mixture_meV_per_atom": 165}, "notes_on_the_results": {"notes": ["Another structure of this formula, one built by analogy with a form of CaNi₄Sn₂, in space group I4/mcm, lies 54 meV per atom below the crystal. That structure has a formation energy of −0.675 eV per atom and 19.8 Å³ per atom, and is listed with 14 atoms in its primitive cell. On its own mesh of k-points, that structure's gap is zero in r²SCAN.", "No lower state came from starting with parallel spins."]}, "run_times": {"relaxation_and_ground_state": ["The learned potential PET-MAD, first guess at the structure, which DFT may not use (14 atoms): 12 s on 4 vCPUs (AMD EPYC).", "Our DFT code, r²SCAN single point, 5 runs (14 atoms): from 19 s (108 k-points, light settings) to 47 s (350 k-points) on 4 vCPUs (Intel Xeon), summing to 2.9 min.", "Our DFT code, r²SCAN relaxation, 2 runs (14 atoms, 5 steps): 16 s (160 k-points) and 35 s (350 k-points) on 16 vCPUs (Intel Xeon).", "Our DFT code, r²SCAN single point with band energies (14 atoms, 160 k-points, bands at 103 k-points): 38 s on 16 vCPUs (Intel Xeon).", "Our DFT code, r²SCAN single point with density of states (14 atoms, 64 k-points, 512-point k-mesh for the density of states): 43 s on 4 vCPUs (Intel Xeon).", "Our DFT code, r²SCAN+SOC single point with density of states (14 atoms, 64 k-points, 512-point k-mesh for the density of states): 46 s on 16 vCPUs (Intel Xeon).", "Together these used 51 vCPU-minutes."]}}